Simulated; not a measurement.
{"formula": "PdSe2", "space_group": "Pa-3", "property": "the optical frequencies, with the atoms that move in each", "method": {"name": "lattice dynamics at Γ, starting from the crystal as relaxed in vdW-DF3-opt2", "program": "VASP 6.6.1", "run_in": "vdW-DF3-opt2", "as_run": ["VASP calculated the vibrations at Γ from displacements in vdW-DF3-opt2, for the relaxed crystal."], "in_general": "The harmonic frequencies at the zone centre of the primitive cell are calculated in the ground state's own method and magnetic order, for a metal or an insulator. They leave out the longitudinal shift, anharmonicity and the rest of the zone, so they can't show that a crystal is stable. Against 15 or more crystals' measurements, r²SCAN's and HSE06's highest frequency was typically 2 or 3% off, more if soft. Our DFT code gives the force constants, or VASP the forces on displaced atoms, from which our own scripts take them. The scripts impose the crystal's symmetry and the acoustic sum rule, and find the modes."}, "notes": ["VASP calculated the vibrations at Γ from displacements in vdW-DF3-opt2, for the relaxed crystal."], "values": {"lowest_optical_vibration_at_Γ_in_cm⁻¹": 62, "highest_vibration_at_Γ_without_the_longitudinal_shift_in_cm⁻¹": 197}, "structure": {"cell": {"a": 6.216}, "sites": [["Pd", "4a", 0, 0, 0], ["Se", "8c", 0.3854, 0.3854, 0.3854]], "relaxed_in": "vdW-DF3-opt2", "starting_structure": "a measured one from the Crystallography Open Database"}, "notes_on_the_results": {"notes": ["Optical vibrations at Γ in cm⁻¹, each with the element that has the largest share of its kinetic energy: 62 (×3, 69% Se), 75 (×2, 56% Pd), 75 (×3, 70% Pd), 78 (70% Se), 127 (×3, 100% Se), 137 (×2, 100% Se), 143 (70% Pd), 143 (×3, 81% Pd), 154 (×3, 51% Se), 162 (100% Se), 169 (×3, 100% Se), 172 (×2, 56% Se), 179 (×3, 71% Se), 197 (×3, 100% Se).", "Each element's frequency in cm⁻¹, if one of its atoms moved in every primitive cell, all in step, with the other atoms held, as a root mean square over sites and directions: Pd 122 and Se 143. The root mean square of all the frequencies at Γ, with the three acoustic ones as zero, is 136 cm⁻¹."]}, "run_times": {"this_calculation": ["VASP, vdW-DF3-opt2 forces in one displaced cell for Γ phonons, 9 runs (12 atoms, 360 k-points): 6.1 to 12 min each on 16 vCPUs, summing to 79 min."]}}